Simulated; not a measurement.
{"formula": "ErPtF7", "space_group": "P2_1/c", "property": "orbital make-up of the electronic states", "method": {"name": "r²SCAN, with Löwdin's projections of the states", "program": "our DFT code", "known_error": "In our tests on 61 crystals, our DFT code and VASP agreed within 0.05 eV on a centre and 1 point on a share nine times in ten, but another choice of orbitals often changes a share by 10 to 60% of itself, and typically moves a centre by 0.1 eV, or by 0.3 for an early metal's d and 0.7 for a metal's p."}, "notes": ["Our DFT code projects the states on free atoms' orbitals, made orthogonal by Löwdin's method, and our own script averages over energy, so counts and shares are approximate.", "A shell's centre is the mean energy of the middle 80% of its filled states, over all its element's atoms, and its marks are the means around their 10% and 90% points. Its count includes its share of the bonds, so a formally empty shell has one too.", "What a shell has below the lowest energy that is counted, as in the 2s bands of N, O and F, is left out, so its count can be short.", "Energies are from the valence-band top, and states are counted down to −12 eV. A shell may have gaps between its marks, so its centre is a mean and needn't be a level. Weight in a distant band can pull a mark far out, and the centre too.", "The shares of the highest filled and the lowest empty state are means over any states that are degenerate with them. Those within 0.3 eV can differ, since a flatter band nearby can outweigh that state.", "The rest of the states lies in shells that aren't named, such as most elements' outer s, or in no orbital, as between the atoms. Most metals' empty p shells aren't projected on, so their neighbours' counts and shares take in part of that weight.", "The d shell of Er is wide enough to take in part of the neighbours' states, so its weight in the filled states can be too high.", "These states are calculated without spin–orbit coupling, which would split Pt 5d.", "The remaining notes are on the crystal's structure and ground state.", "Er is calculated as trivalent, with its 4f electrons held in the core, so their moment and levels are left out. Its PAW file is pslibrary's, regenerated with an added f projector that was set by agreement with VASP.", "The gap in r²SCAN is usually too narrow, but the 4f levels that are left out, above all Pr's and Tb's, can really lie inside a wide gap, and make the real one narrower still.", "With spin–orbit coupling a gap in r²SCAN is usually too narrow, so it needn't be nearer the real one than the gap without.", "The ground state's values with spin–orbit coupling are our DFT code's without it, plus the changes that VASP finds in r²SCAN, since our DFT code can't add it with our PAW files that hold 4f electrons in the core."], "caution": "The crystal's structure or ground state is in some doubt; see the notes after the results.", "structure": {"cell": {"a": 8.696, "b": 5.405, "c": 11.763, "beta": 117.58}, "sites": [["Er", "4e", 0.186, 0.2389, 0.2641], ["Pt", "4e", 0.2714, 0.7417, 0.0424], ["F", "4e", 0.0208, 0.7464, 0.9488], ["F", "4e", 0.0333, 0.5923, 0.7318], ["F", "4e", 0.2547, 0.5528, 0.1764], ["F", "4e", 0.2742, 0.0642, 0.4567], ["F", "4e", 0.2765, 0.0387, 0.1361], ["F", "4e", 0.2944, 0.563, 0.4131], ["F", "4e", 0.4779, 0.2246, 0.3598]], "relaxed_in": "r²SCAN", "starting_structure": "a calculated one from the Materials Project"}, "values": {"filled_shells": {"Er 5d": {"electrons_per_atom": 0.9, "centre_eV": -4.08, "lower_mark_eV": -6.4, "upper_mark_eV": -2.1}, "Pt 5d": {"electrons_per_atom": 7.3, "centre_eV": -3.23, "lower_mark_eV": -6.7, "upper_mark_eV": -0.2}, "F 2p": {"electrons_per_atom": 5.5, "centre_eV": -3.39, "lower_mark_eV": -5.9, "upper_mark_eV": -1.5}}, "shares_within_0.3_eV_of_the_valence_band_top_percent": {"Pt 5d": 51, "F 2p": 48, "the rest": 1}, "shares_within_0.3_eV_of_the_conduction_band_bottom_percent": {"Pt 5d": 56, "F 2p": 34, "Er 5d": 3, "the rest": 7}, "shares_of_the_highest_filled_state_percent": {"F 2p": 51, "Pt 5d": 48, "the rest": 1}, "shares_of_the_lowest_empty_state_percent": {"Pt 5d": 57, "F 2p": 31, "Er 5d": 3, "the rest": 9}}, "ground_state": {"method": "r²SCAN", "program": "our DFT code", "energy_above_hull_meV_per_atom": 0, "magnetic_order_without_4f_moments": "none"}, "notes_on_the_results": {"notes": ["The remaining notes are on the crystal's structure and ground state.", "The ground state's band edges weren't searched for again with spin–orbit coupling, so its gap with that may be too wide."]}, "run_times": {"this_property": ["Our DFT code, r²SCAN single point with density of states (36 atoms, 45 k-points, 420-point k-mesh for the density of states): 1.7 min on 16 vCPUs (AMD EPYC)."]}}